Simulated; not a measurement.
{"formula": "AgSn2GeSe4", "space_group": "P2/m", "property": "optical response and colour of a metal", "method": {"name": "r²SCAN", "program": "dft", "known_error": "In our tests on 21 metals, its reflectance near 633 nm missed the measured one by 4 percentage points in the median, but by 19 to 28 in copper, TiN and AuAl₂, and in an earlier test by 38 in VN."}, "notes": ["The spectrum is that of independent particles, without local fields or spin–orbit coupling. The free electrons' damping isn't calculated, but taken as 0.1 eV. The transitions between bands are smeared by 0.1 eV, and their lifetimes, which would smooth peaks and dips, are left out.", "A reflectance is a flat surface's at normal incidence, and the colour is that of its mirror reflection in daylight. They and ε are means over polarisations. The film is free-standing and has that mean ε, and the sunlight is AM1.5G. The sphere is far smaller than the wavelength, and a value for a range is a mean over photon energy. The dip is the lowest clear local minimum from 390 to 750 nm, and its place is only rough.", "The lowest plasmon is taken as the first energy at which ε₁ rises through zero with an ε₂ under 2, or under 5 if that zero is sharp. The strongest peak of energy loss can lie far higher. Over 8 eV ε₁ often grazes zero, so the plasmon can be many eV wide, and another zero could have counted. Its energy hasn't been tested against measurement."], "values": {"unscreened_plasma_energy_of_free_electrons_eV": 3.52, "least_unscreened_plasma_energy_over_polarisations_eV": 3.32, "polarisation_of_plasmon_and_onset": "in the direction in which the crystal conducts best", "lowest_plasmon_eV": 15.92, "interband_onset_eV": null, "reflectance_percent": {"450 nm": 52, "550 nm": 56, "633 nm": 55, "650 nm": 55}, "permittivity_at_633_nm": {"ε1": 8.3, "ε2": 27}, "dip_in_reflectance": {"wavelength_nm": 440, "reflectance_percent": 52}, "interband_ε2": {"0.5 eV": 10, "0.75 eV": 12, "1 eV": 15, "1.25 eV": 24, "1.5 eV": 25, "2 eV": 27, "3 eV": 19, "5 eV": 5.6}, "colour_CIELAB": {"L*": 79, "a*": -1, "b*": 3, "C*": 3}, "sunlight_absorbed_by_an_opaque_piece_percent": 47, "daylight_through_a_10_nm_film_percent": 18, "width_of_hyperbolic_range_eV": 0.0, "absorption_of_a_small_sphere_in_water_um2_per_um3": {"400 to 700 nm": 11, "700 to 1350 nm": 3.5}, "mean_interband_ε2_from_800_to_2500_nm": 17}, "structure": {"cell": {"a": 7.01, "b": 4.075, "c": 7.087, "beta": 109.55}, "sites": [["Ag", "1a", 0, 0, 0], ["Sn", "1e", 0.5, 0.5, 0], ["Sn", "1g", 0.5, 0, 0.5], ["Ge", "1f", 0, 0.5, 0.5], ["Se", "2m", 0.2366, 0, 0.7409], ["Se", "2n", 0.2393, 0.5, 0.2508]], "relaxed_in": "r²SCAN", "starting_structure": "a calculated one from the Alexandria database"}, "ground_state": {"method": "r²SCAN", "program": "dft", "energy_above_hull_meV_per_atom": 59, "magnetic_order": "none"}, "notes_on_the_results": {"notes": ["The free electrons' plasma energy is 3.52 eV (3.9 at 30° from a, 3.4 along b and 3.3 at 50° from c). The plasmon is given for light polarised in the direction in which the crystal conducts best. That polarisation's ε₁ first rises through zero at 0.76 eV, but with an ε₂ of 16 that is too damped to count as a plasmon. The lowest zero that is sharp, or has little loss, is the plasmon at 15.92 eV.", "Up to 8 eV, the mean ε₂ of the transitions between bands has a local peak of 27 at 2.0 eV. For light polarised in the direction in which the crystal conducts best, the ε₂ of the transitions between bands is already over 1 at 0.3 eV, the lowest energy that is looked at, so no onset is given. A clear window, in which it stays under 1 just above the plasmon, is looked for only where the plasmon lies under 5 eV.", "At 633 nm, depending on the polarisation, the reflectance runs from 53 to 57%, a contrast of 4 points.", "The absorption of a small sphere of it in water has no strong, clear peak between 0.5 and 5 eV, but rises to 91 μm² per μm³ by 5 eV. The sphere's plasmon needs ε₁ near −3.5 and a small ε₂.", "From 2.15 eV to 2.81 eV, ε₁ is negative for one polarisation and positive for another, and that is the widest of several such stretches. But to count as hyperbolic it has to be larger in size than ε₂ in both, and no such range is 0.05 eV wide. Within that stretch it comes nearest at 2.56 eV, where ε is −2.0 + 19i at 33° from c and 2.9 + 20i along b."]}, "run_times": {"this_property": ["r²SCAN single point with independent-particle optics (8 atoms, 324 k-points, 117 bands, k·p interpolation between the k-points): 2.2 min on 4 vCPUs (AMD EPYC)."]}}